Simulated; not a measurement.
{"formula": "MnScCl6", "space_group": "C2", "property": "orbital make-up of the electronic states", "method": {"name": "r²SCAN+U+rVV10 (U = 1.7 eV on Mn), with Löwdin's projections of the states", "program": "our DFT code", "known_error": "In our tests on eleven compounds of Cr to Ni, VASP's U, which acts on other orbitals than our DFT code's, gave the d states 1 to 9 points more of the valence edge, in one made the lowest empty state another band's, and moved the d states' centre up by up to 0.4 eV and the anion's p down by up to 0.6 in the five where those were compared, while another choice of orbitals often changes a share by 10 to 60% of itself."}, "notes": ["Our DFT code projects the states on free atoms' orbitals, made orthogonal by Löwdin's method, and our own script averages over energy, so counts and shares are approximate.", "A shell's centre is the mean energy of the middle 80% of its filled states, over all its element's atoms, and its marks are the means around their 10% and 90% points. Its count includes its share of the bonds, so a formally empty shell has one too.", "Energies are from the valence-band top, and states are counted down to −12 eV, or −17 for Sc 3d and Cl 3p. A shell may have gaps between its marks, so its centre is a mean and needn't be a level. Weight in a distant band can pull a mark far out, and the centre too.", "The U lowers the filled states of the shell that it acts on and raises the empty ones, so these figures depend on its size.", "The shares of the highest filled and the lowest empty state are means over any states that are degenerate with them. Those within 0.3 eV can differ, since a flatter band nearby can outweigh that state.", "The rest of the states lies in shells that aren't named, such as most elements' outer s, or in no orbital, as between the atoms. Most metals' empty p shells aren't projected on, so their neighbours' counts and shares take in part of that weight.", "The d shell of Sc is wide enough to take in part of the neighbours' states, so its weight in the filled states can be too high.", "The remaining notes are on the crystal's structure and ground state.", "In our tests on five chlorides and bromides, the gap in r²SCAN with a U was up to 1.5 eV too narrow.", "r²SCAN+U+rVV10 can choose the wrong magnetic order, or give one to a crystal that really has none."], "caution": "The crystal's structure or ground state is in some doubt; see the notes after the results.", "values": {"filled_shells": {"Mn 3d": {"electrons_per_atom": 5.1, "centre_eV": -3.98, "lower_mark_eV": -4.9, "upper_mark_eV": -1.7}, "Sc 3d": {"electrons_per_atom": 1.5, "centre_eV": null, "lower_mark_eV": null, "upper_mark_eV": -1.6}, "Cl 3p": {"electrons_per_atom": 5.4, "centre_eV": -2.37, "lower_mark_eV": -4.1, "upper_mark_eV": -1.1}}, "shares_within_0.3_eV_of_the_valence_band_top_percent": {"Cl 3p": 74, "Mn 3d": 24, "Sc 3d": 1, "the rest": 1}, "shares_within_0.3_eV_of_the_conduction_band_bottom_percent": {"Cl 3p": 59, "Mn 3d": 38, "Sc 3d": 1, "the rest": 2}, "shares_of_the_highest_filled_state_percent": {"Cl 3p": 75, "Mn 3d": 23, "the rest": 1}, "shares_of_the_lowest_empty_state_percent": {"Cl 3p": 55, "Mn 3d": 40, "Sc 3d": 1, "the rest": 3}, "other_spins_edge_below_the_valence_band_top_eV": 0.9, "other_spins_edge_above_the_conduction_band_bottom_eV": 2.58, "top_and_bottom_have_opposite_spins": false}, "structure": {"cell": {"a": 6.109, "b": 10.946, "c": 6.1, "beta": 107.06}, "sites": [["Mn", "2a", 0, 0, 0], ["Sc", "2a", 0, 0.6742, 0], ["Cl", "4c", 0.225, 0.8346, 0.2424], ["Cl", "4c", 0.2385, 0.006, 0.773], ["Cl", "4c", 0.2518, 0.651, 0.7536]], "relaxed_in": "r²SCAN+U+rVV10 (U = 1.7 eV on Mn)", "starting_structure": "a calculated one from the Open Quantum Materials Database"}, "ground_state": {"method": "r²SCAN+U+rVV10", "program": "our DFT code", "energy_above_hull_meV_per_atom": 19, "magnetic_order": "ferromagnetic", "kind_of_order_is_decided_in_this_method": false}, "notes_on_the_results": {"notes": ["Part of Sc 3d lies far down, among the s bands, which pull its lower mark down to −11.9 eV, and can pull its centre too, which comes out at −3.41 eV, so neither is given as a value.", "The remaining notes are on the crystal's structure and ground state.", "The magnetic order is undecided, since the lowest states are too close to rank with confidence.", "The gap depends on the order: in r²SCAN+U+rVV10 and on the same k-points, another state, with opposed spins and no net moment, has a gap that is 0.13 eV wider.", "The electrons with a U may settle in several states, and this is the lowest that a search found in this cell."]}, "run_times": {"this_property": ["Our DFT code, r²SCAN+U+rVV10 single point with density of states (8 atoms, 180 k-points, 1,210-point k-mesh for the density of states, spin-polarised): 81 s on 16 vCPUs (Intel Xeon)."]}}